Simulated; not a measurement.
{"formula": "CuAl0.233Sc0.767O2", "space_group": "P6_3/mmc", "property": "random alloy", "of": {"alloy": "CuAl1-xScxO2", "x": 0.767}, "method": {"name": "r²SCAN on a special quasirandom cell of 120 atoms, at 0 K and without the entropy of mixing; the gap is HSE06's without spin–orbit coupling, self-consistent on one k-point, plus what a dense mesh adds in the end members, and with degenerate band edges averaged", "program": "The DFT code, and icet 4.0 for the arrangement", "known_error": "In our tests on 80 compounds of Cu or Ag, HSE06 missed the measured gap by 0.35 eV on average, and was usually too narrow; in 15 alloys, mostly of tetrahedral semiconductors, its bowing was 0.2 eV off on average."}, "notes": ["A point with no name holds a band edge of an end member, and in the alloy may lie on a valley's slope.", "The distances are means over each shared site's 6 nearest atoms.", "The formation energy is relative to fcc Cu, hcp Sc (ferromagnetic in r²SCAN, unlike the real metal; the moments lower that metal by about 40 meV per Sc atom), fcc Al and O₂ molecules.", "r²SCAN binds monovalent Cu in oxides too weakly against divalent Cu and the metal, by about 0.1 eV for each Cu atom in our test against measurement. So it makes Cu₂O unstable against CuO and Cu, though the real one is stable.", "Coordinates of k are in the reciprocal axes of the conventional cell."], "structure": {"cell": {"a": 3.133, "c": 11.324}, "sites": [["Cu", "2c", "1/3", "2/3", 0.25], [{"Al": 0.233, "Sc": 0.767}, "2a", 0, 0, 0], ["O", "4f", "1/3", "2/3", 0.0887]], "relaxed_in": "r²SCAN", "starting_structure": "one between the relaxed CuAlO2 and CuScO2, both begun in the structure of CuAlO2, which is a measured one from the Crystallography Open Database"}, "values": {"band_gap_eV": 3.59, "band_gap_with_spin_orbit_eV": 3.58, "gap_type": "indirect", "valence_top_at": "H", "conduction_bottom_at": "near k = (0.47, 0, 0)", "least_direct_gap_eV": 3.82, "gaps_to_the_conduction_edge_at_other_points_eV": {"Γ": 3.79, "near k = (0.42, 0.15, 0.06)": 3.9}, "bowing_at_this_x_eV": 0.75, "end_members_gaps_in_this_structure_eV": {"CuAlO2": 3.5, "CuScO2": 3.69}, "mixing_energy_meV_per_atom": 30.2, "interaction_parameter_eV_per_shared_site": 0.676, "formation_energy_eV_per_atom": -2.49, "density_g_per_cm3": 4.7, "volume_Å3_per_atom": 12.03, "volume_above_vegards_law_percent": 0.1, "mean_nearest_neighbour_distances_Å": {"Al–O": 1.95, "Sc–O": 2.11}}, "ground_state": {"method": "r²SCAN", "program": "dft", "energy_above_hull_meV_per_atom": 39}, "notes_on_the_results": {"notes": ["The bowing is of the gap from H to near k = (0.47, 0, 0), which is 3.84 eV in CuAlO2 and 3.69 in CuScO2.", "Among measured and predicted phases the hull is of Sc2O3 (Ia-3), CuAlO2 (P6_3/mmc), CuO (C2/c) and Cu, and lies 9 meV per atom below the end members in this structure, from which the mixing energy is taken.", "The structure is the supercell's average, in CuAlO2's symmetry, and the atoms lie up to 0.20 Å from its sites. A learned potential took the relaxation's first steps, and DFT finished it."]}, "run_times": {"this_property": ["r²SCAN single point, 2 runs (8 atoms): 4 s (128 k-points, spin-polarised) and 8 s (676 k-points) on 4 vCPUs.", "r²SCAN relaxation (8 atoms, 128 k-points, 6 steps): 10 s on 4 vCPUs (Intel Xeon Platinum 8488C).", "r²SCAN single point with band energies, 2 runs (8 atoms, 128 k-points): 5 s (bands at 91 k-points) and 6 s (bands at 29 k-points) on 4 vCPUs.", "The learned potential PET-MAD, first guess at the structure, which DFT may not use (8 atoms): 8 s on 4 vCPUs (AMD EPYC).", "r²SCAN single point, 5 runs (8 atoms): from 4 s (120 k-points) to 10 s (576 k-points) on 4 vCPUs (AMD EPYC), summing to 32 s.", "r²SCAN relaxation, 3 runs (8 atoms): from 7 s (72 k-points, 2 steps) to 8 s (72 k-points, 6 steps) on 4 vCPUs (AMD EPYC), summing to 23 s.", "r²SCAN relaxation (120 atoms, 2×2×2 k-mesh, 5 steps): 96 s on 16 vCPUs (AMD EPYC).", "r²SCAN single point with band energies, 4 runs (8 atoms): from 3 s (15 k-points, bands at 4 k-points) to 11 s (98 k-points, bands at 79 k-points) on 4 vCPUs (AMD EPYC), summing to 28 s.", "r²SCAN single point with band energies (120 atoms, 1 k-point, bands at 17 k-points): 2.3 min on 16 vCPUs (AMD EPYC).", "The learned potential PET-MAD, relaxations of the shaken end members, with the choice of their supercell (120 atoms): 66 s on 4 vCPUs (AMD EPYC).", "HSE06 single point with band energies, 4 runs (8 atoms, bands at 4 k-points): from 11 s (128 k-points) to 14 s (98 k-points) on 16 vCPUs (AMD EPYC), summing to 49 s.", "icet and the learned potential PET-MAD, search for a special quasirandom structure, and its relaxation to start DFT from (120 atoms): 63 s on 4 vCPUs (AMD EPYC).", "r²SCAN+SOC single point with band energies, 2 runs (8 atoms, 15 k-points, bands at 4 k-points): 4 to 9 s each on 4 vCPUs (AMD EPYC).", "HSE06 single point with unfolded bands (120 atoms, 1 k-point, bands at 4 k-points): 59 min on 16 vCPUs (AMD EPYC).", "Together these used 17 vCPU-hours.", "Its runs, timed or not, include those on its pure end members."]}}